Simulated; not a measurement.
{"defect": "a dangling bond on Si, backed by three Si (a centre of the Pb family)", "passivant": "O", "place": "0.9 Å into the Si from interface 1, Si(001) under Si₄O₅N₂", "stack": "Si₄O₅N₂ on Si(001)", "series": ["one dangling bond's passivants (at H119, a dangling bond on Si, backed by three Si (a centre of the Pb family)) in a stack of Si₄O₅N₂ on Si(001), by the passivant", "O on the dangling bonds in a stack of Si₄O₅N₂ on Si(001)"], "model": "The clean cell has 236 atoms and is 11.5 × 11.5 Å in the plane. It repeats 18 Å of Si and 11 Å of amorphous Si₄O₅N₂, with no vacuum. In the plane the Si has r²SCAN's lattice constant (a = 5.444 Å). The film is one small, fully bonded network of about 2.4 g/cm³, which stands in for the glass. The channel's atoms with one, two and three bonds to O or N number 4, 4 and 1 at interface 1, and 4, 5 and 3 at interface 2. The cell is one of 48 networks that were annealed by switching bonds under a model of springs, with six H atoms on chosen sorts of site. The learned potential PET-MAD relaxed the lowest, and r²SCAN chose among eight for a low energy, a clean gap, a small field in the channel and a usual density. The cell was aged until 47 anneals and pushes with PET-MAD proposed nothing that r²SCAN put 0.01 eV lower. r²SCAN then relaxed its atoms and its period. A real interface has many local structures, and this is only one.", "method": "Plane-wave PAW DFT in our DFT code, with waves that fade out about a cutoff of 510 eV and end at 561, the one k-point (¼, ¼, ¼) and 0.01 eV of Gaussian smearing. The meta-GGA r²SCAN and the screened hybrid HSE06 each relaxed all the atoms, at a fixed lattice. The learned potential PET-MAD, which knows no charge, relaxed 10 starts of the bare defect and 44 with the passivant, and proposed their forms. Rough neutral single points, and then the relaxed states' orbitals, suggested which charges could be stable with the Fermi level between about -1.6 and 2.7 eV on HSE06's scale below. No charge past ±4 was tried, nor past ±2 in a cell that differs from the clean one only by an O atom or an added H. r²SCAN relaxed the likeliest forms, and any that were built by rule, with the charge +1, 0 or −1 when bare and +1, 0 or −1 with the passivant. In each charge that the passivated one held, it also relaxed any new form among the lowest two that another learned potential found from those forms and 32 or more distortions. For the passivated defect that search had two rounds, whose starts and forms are counted together, repeats included. The second had more and other distortions, and handed up to twice as many forms to r²SCAN. HSE06 relaxed the lowest of them, and further starts. Each charge's lowest state was then solved again with a free spin and a search for lower electronic states. A charge counts only if it stays at the defect, and its periodic images are removed by this study's own solution of Komsa and Pasquarello's model for layered dielectrics. The single points are only of the charges that HSE06 holds. So small a cell can't show a shallow level. A layer's band edges are calculated apart, in the same functional on a k-mesh, and lined up by the potential at its inner atoms. They are the bulk material's, and lack a thin layer's confinement, though a monolayer's are those of the lone sheet. A crystal's have r²SCAN's shift from spin–orbit coupling, which nothing else has, and a glass's lie in the tails of its bands. No energy has vibrations or temperature.", "known_errors": "Against 10 measured activation energies of H₂'s reaction with dangling bonds and of the H's loss, with zero-point terms, HSE06 was 0.35 eV off on average (16% of their size). That missed our marks, but beat predicting no change between like cases. The others' mean misses were: HISS 0.36 eV (17%), r²SCAN 0.39 eV (18%). At the Si and Ge of a channel, its barriers counted from H₂ in the gas were on average 0.33 eV too low (21%), and its energies to free an H atom 0.48 eV too high (18%). Some of the measured barriers count from H₂ dissolved in the oxide, which could move that first error by 0.1 eV (6%) either way. Those are all in Si, SiGe, SiC or SiO₂, and no other material's, passivant's or step's energy was checked. r²SCAN's anharmonic X–H stretches were on average 2.6% from 12 measured ones, some of them on free surfaces. That failed our check, as it did no better between like cases than predicting no change. Against 10 measured levels of dangling bonds at Si and SiC under SiO₂, HSE06 was 0.58 eV off on average (28% of the gap). That failed our check, as it did no better between like cases than predicting no change. On Si its +1/0 levels were on average 0.31 eV too low (28%), and its 0/−1 levels 0.13 eV too high (12%). On SiC those of a C adatom over a second-layer C, which may not be the measured centre, were 2.01 eV too high (62%). Against 46 measured levels of main-group defects in bulk crystals, placed in the middle of such stacks' channels, HSE06 gave a value for 43, and was 0.13 eV off on average (7% of the gap). That missed our marks, but beat predicting no change between like cases. Against 24 measured levels of transition metals placed likewise, HSE06 was 0.18 eV off on average (13% of the gap). That passed our check. Against 9 measured levels in insulators, which are less surely assigned, HSE06 gave a value for 7, and was 0.54 eV off on average (8% of the insulator's calculated gap), mostly too low. That missed our marks, but beat predicting no change between like cases. Against 36 measured valence offsets at insulators, HSE06 was 0.73 eV off on average (36% of their size), mostly too low. That missed our marks, but beat predicting no change between like cases. HSE06's isotropic hyperfine couplings were a median of 22% from 9 measured ones. That missed our marks, but beat predicting no change between like cases. A 4×4 k-mesh moved r²SCAN's formation energies of seven defects by up to 0.03 eV (about 1%) in a stack on Si that is 12 Å wide, and a Si vacancy's by 0.18 eV (about 5%) in one of 11 Å. The search for forms had one round unless the method says two, and it can miss a lower one, above all in a glass. After one round, a harder search put some charge over 0.1 eV lower in r²SCAN in 18 of 70 random defects, by 0.55 eV on average (19% of those formation energies) and up to 1.3. After two, a third round did so in 8 of 50 others, by 0.47 eV on average (23% of those formation energies) and up to 1.0. A state with fewer than two unpaired electrons had our DFT code's light search for lower electronic states, and its standard one lowered none of 180 such states. In 139 defects, VASP's r²SCAN levels on the same structures differed by 0.02 eV on average (0.8% of the first layer's HSE06 gap). In 73 cases drawn at random, a wider search from another seed found a passivated form over 0.1 eV lower in r²SCAN for 21, by up to 3.44 eV (74% of its binding energy). In 69 cases, VASP's r²SCAN binding energy on the same structures differed by 0.03 eV on average (0.5%).", "notes": ["The stack was built round an H atom at this site, so a larger passivant may have less room than one that was there as the insulator grew.", "In each charge the search preferred forms in which the passivant stays as a cap on that atom. One with other bonds can be lower.", "In HSE06 the passivant isn't only a cap, as it also bonds to other atoms: in charge +1, 0 and −1, Si109. Such a charge's energies aren't those of one bond.", "Bare: At a level outside the gap of Si, one of the two charges would in time give its carrier to those bands. It stays at the defect here, since this thin cell's gap is wider or its own atoms hold it.", "With the passivant: In HSE06's charge +1, 0 and −1 the defect's rebonding has left Si110 short of a bond, about 5 Å away and 1.1 Å into the Si from interface 1, Si(001) under Si₄O₅N₂. In charge 0 an unpaired electron is centred there. A carrier on such an atom counts as staying at the defect, but the place given and the model of the images don't follow it there. "], "conventions": "Edges, levels and orbitals count from each functional's own valence edge of Si, where that layer comes nearest to the bare defect. A built-in field makes that edge vary with depth, which moves any energy that changes the charge. A binding energy is what it takes to remove the passivant, and a reaction energy is negative where passivation gives energy off. An energy at an edge or at mid-gap has the Fermi level there in Si, and each defect in its lowest held charge. Atoms keep their numbers in the clean stack, added ones follow those, and z runs across the layers. Each near atom is at its periodic image nearest the defect, so a bond may cross the cell's edge. An IAO charge is an atom's charge in our DFT code's intrinsic atomic orbitals.", "band_edges_eV": {"HSE06": {"Si": {"valence": 0.0, "conduction": 1.13}, "amorphous Si₄O₅N₂": {"valence": -2.5, "conduction": 3.51}}, "HISS": {"Si": {"valence": 0.0, "conduction": 1.41}, "amorphous Si₄O₅N₂": {"valence": -2.82, "conduction": 4.04}}, "TASK": {"Si": {"valence": 0.0, "conduction": 1.0}, "amorphous Si₄O₅N₂": {"valence": -2.38, "conduction": 4.25}}, "r²SCAN": {"Si": {"valence": 0.0, "conduction": 0.76}, "amorphous Si₄O₅N₂": {"valence": -2.1, "conduction": 2.94}}, "G₀W₀ from HSE06, in the bulk crystal, on HSE06's scale, with no like correction to the defect's levels": {"known_error": "G₀W₀'s edges aren't shown to be better than the hybrids'. It has no vertex terms or vibrations, its gap of Si is 1.41 eV, or 26% over the 1.12 measured at room temperature, and a start from r²SCAN made seven crystals' gaps 6 to 15% narrower.", "Si": {"valence": -0.55, "conduction": 0.86}}}, "binding_energy_eV": {"against a free O atom": {"with both in charge +1": {"HSE06": 6.65, "HISS": 6.83}, "with both in charge 0": {"HSE06": 6.29, "HISS": 6.43, "r²SCAN": 6.55}, "with both in charge −1": {"HSE06": 6.35, "HISS": 6.48, "r²SCAN": 6.6}, "at the valence edge": {"HSE06": 6.5, "HISS": 6.76, "r²SCAN": 6.55}, "at mid-gap": {"HSE06": 6.29, "HISS": 6.43, "r²SCAN": 6.55}, "at the conduction edge": {"HSE06": 6.35, "HISS": 6.47, "r²SCAN": 6.55}}}, "reaction_energy_at_mid-gap_eV": {"exchanging atoms with O₂ molecules": {"HSE06": -3.58, "HISS": -3.9, "r²SCAN": -3.73}, "from H₂O, giving off H₂": {"HSE06": -0.96, "HISS": -1.14, "r²SCAN": -1.24}}, "effect on the gap of Si": {"bare, it has a deep level in the gap; with the passivant, it has a deep level in the gap": ["HSE06", "TASK"], "bare, it is neutral across the gap; with the passivant, it has a deep level in the gap": ["HISS"], "bare, it is neutral across the gap; with the passivant, it is neutral across the gap": ["r²SCAN"]}, "lowest_held_charges_as_the_Fermi_level_rises_through_that_gap": {"bare": {"HSE06": ["0", "−1"], "HISS": ["0"], "TASK": ["0", "−1"], "r²SCAN": ["0"]}, "passivated": {"HSE06": ["+1", "0", "−1"], "HISS": ["+1", "0", "−1"], "TASK": ["0", "−1"], "r²SCAN": ["0"]}}, "charge_transition_levels_eV": {"bare": {"+1/0": {"HSE06": -0.16, "HISS": -0.07, "TASK": -0.35}, "0/−1": {"HSE06": 1.08, "HISS": 1.42, "TASK": 0.94, "r²SCAN": 0.83}}, "passivated": {"+1/0": {"HSE06": 0.2, "HISS": 0.33, "TASK": -0.11, "r²SCAN": -0.06}, "0/−1": {"HSE06": 1.02, "HISS": 1.37, "TASK": 0.85, "r²SCAN": 0.78}}}, "agreement_of_the_functionals": {"spread_of_the_binding_energy_at_mid-gap": "0.26 eV, or 4% of HSE06's binding energy", "all_give_the_reaction_with_the_elements_one_sign": true}, "bare_at_mid-gap_in_HSE06": [{"charge": "0", "net_spin_moment_mu_B": 1, "atoms": [{"atom": "Si112", "bonds_angstrom": {"Si103": 2.292, "Si104": 2.311, "Si118": 2.33}, "bond_angles_degrees": [116.6, 119.2, 124.2], "iao_charge": -0.13, "iao_charge_in_the_clean_stack": -0.01}], "largest_move_of_a_host_atom_angstrom": {"within 5 Å": 0.31, "beyond": 0.02}, "hirshfeld_spins": {"Si112": 0.58}, "hyperfine_couplings_MHz": [{"atom": "Si112", "isotope": "Si-29", "isotropic": -100.7, "principal_values": [-250.7, -26.3, -25.3]}, {"atom": "Si94", "isotope": "Si-29", "isotropic": -36.2, "principal_values": [-42.1, -33.6, -32.9]}, {"atom": "Si118", "isotope": "Si-29", "isotropic": 35.6, "principal_values": [32.3, 34.5, 40.0]}, {"atom": "Si93", "isotope": "Si-29", "isotropic": -33.9, "principal_values": [-39.4, -31.3, -30.8]}], "localised_orbitals": [{"eV": -0.19, "spin": "up", "filling": 1.0, "share_on_the_near_atoms": 0.6, "largest_shares": {"Si112": 0.35}}, {"eV": 1.33, "spin": "down", "filling": 0.0, "share_on_the_near_atoms": 0.54, "largest_shares": {"Si112": 0.3}}], "included_correction_for_periodic_images_eV": 0.0}], "passivated_in_HSE06": [{"charge": "+1", "net_spin_moment_mu_B": 0, "atoms": [{"atom": "O237", "bonds_angstrom": {"Si109": 1.61, "Si112": 1.64}, "bond_angles_degrees": [171.2], "iao_charge": -0.93}, {"atom": "Si112", "bonds_angstrom": {"O237": 1.64, "Si103": 2.332, "Si104": 2.357, "Si118": 2.371}, "bond_angles_degrees": [92.3, 93.9, 103.0, 114.8, 118.5, 123.1], "iao_charge": 0.45, "iao_charge_in_the_clean_stack": -0.01}, {"atom": "Si109", "bonds_angstrom": {"O237": 1.61, "O222": 1.637, "Si105": 2.366, "Si100": 2.398}, "bond_angles_degrees": [98.1, 100.1, 103.2, 112.0, 113.7, 124.3], "iao_charge": 1.04, "iao_charge_in_the_clean_stack": 0.55}, {"atom": "Si110", "bonds_angstrom": {"O224": 1.592, "Si101": 2.299, "Si102": 2.327}, "bond_angles_degrees": [110.7, 123.3, 124.9], "iao_charge": 0.85, "iao_charge_in_the_clean_stack": 0.55}], "new_bonds_angstrom": {"Si109–O237": 1.61, "Si112–O237": 1.64}, "broken_bonds_angstrom": {"Si109–Si110": 4.24}, "largest_move_of_a_host_atom_angstrom": {"within 5 Å": 1.02, "beyond": 0.09}, "included_correction_for_periodic_images_eV": 0.07}, {"charge": "0", "net_spin_moment_mu_B": 1, "atoms": [{"atom": "O237", "bonds_angstrom": {"Si109": 1.618, "Si112": 1.641}, "bond_angles_degrees": [172.1], "iao_charge": -0.93}, {"atom": "Si112", "bonds_angstrom": {"O237": 1.641, "Si103": 2.331, "Si104": 2.358, "Si118": 2.37}, "bond_angles_degrees": [92.4, 94.7, 103.2, 114.4, 118.5, 123.0], "iao_charge": 0.47, "iao_charge_in_the_clean_stack": -0.01}, {"atom": "Si110", "bonds_angstrom": {"O224": 1.641, "Si101": 2.317, "Si102": 2.348}, "bond_angles_degrees": [104.5, 115.9, 116.8], "iao_charge": 0.52, "iao_charge_in_the_clean_stack": 0.55}, {"atom": "Si109", "bonds_angstrom": {"O237": 1.618, "O222": 1.64, "Si105": 2.36, "Si100": 2.397}, "bond_angles_degrees": [98.1, 99.3, 102.2, 112.6, 113.7, 124.9], "iao_charge": 1.03, "iao_charge_in_the_clean_stack": 0.55}], "new_bonds_angstrom": {"Si109–O237": 1.62, "Si112–O237": 1.64}, "broken_bonds_angstrom": {"Si109–Si110": 3.8}, "largest_move_of_a_host_atom_angstrom": {"within 5 Å": 0.99, "beyond": 0.08}, "hirshfeld_spins": {"Si110": 0.52}, "hyperfine_couplings_MHz": [{"atom": "Si110", "isotope": "Si-29", "isotropic": -316.3, "principal_values": [-442.1, -254.8, -252.0]}, {"atom": "Si94", "isotope": "Si-29", "isotropic": -45.0, "principal_values": [-55.7, -40.4, -38.9]}, {"atom": "Si102", "isotope": "Si-29", "isotropic": -32.0, "principal_values": [-41.8, -28.7, -25.6]}, {"atom": "O224", "isotope": "O-17", "isotropic": -9.3, "principal_values": [-31.1, 1.2, 1.9]}], "included_correction_for_periodic_images_eV": 0.0, "near_atoms_angstrom": {"O237": [0.05, 0.82, 0.03], "Si112": [-0.05, -0.82, -0.03], "Si109": [-0.06, 2.43, -0.03], "Si118": [0.04, -1.0, 2.34], "Si104": [1.95, -1.09, -1.25], "Si103": [-1.99, -1.2, -1.25], "N134": [-0.75, 0.55, 2.9], "O222": [0.14, 2.85, 1.54], "N139": [1.76, -1.03, 2.56], "Si97": [1.9, 0.84, -2.63], "Si93": [-2.0, 0.74, -2.64], "O213": [-3.1, 0.16, 1.48], "Si100": [-2.11, 2.64, -1.25], "Si105": [1.86, 2.85, -1.33], "Si180": [0.12, 2.11, 3.0], "Si117": [-3.66, -0.99, 0.42], "Si113": [3.78, -0.99, 0.26], "N129": [-0.59, -2.47, 3.08], "O224": [-0.44, -4.39, 1.14], "Si110": [-0.1, -5.32, -0.17], "Si102": [1.98, -4.98, -1.2], "Si101": [-1.96, -5.1, -1.54]}}, {"charge": "−1", "net_spin_moment_mu_B": 0, "atoms": [{"atom": "O237", "bonds_angstrom": {"Si112": 1.635, "Si109": 1.651}, "bond_angles_degrees": [174.0], "iao_charge": -0.94}, {"atom": "Si112", "bonds_angstrom": {"O237": 1.635, "Si103": 2.332, "Si104": 2.359, "Si118": 2.368}, "bond_angles_degrees": [94.6, 97.1, 104.2, 113.6, 117.8, 122.0], "iao_charge": 0.49, "iao_charge_in_the_clean_stack": -0.01}, {"atom": "Si109", "bonds_angstrom": {"O222": 1.644, "O237": 1.651, "Si105": 2.346, "Si100": 2.392}, "bond_angles_degrees": [95.9, 96.3, 98.8, 113.5, 114.5, 127.6], "iao_charge": 0.99, "iao_charge_in_the_clean_stack": 0.55}, {"atom": "Si110", "bonds_angstrom": {"O224": 1.7, "Si101": 2.352, "Si102": 2.386}, "bond_angles_degrees": [96.4, 104.8, 106.6], "iao_charge": 0.24, "iao_charge_in_the_clean_stack": 0.55}], "new_bonds_angstrom": {"Si109–O237": 1.65, "Si112–O237": 1.63}, "broken_bonds_angstrom": {"Si109–Si110": 3.32}, "largest_move_of_a_host_atom_angstrom": {"within 5 Å": 0.88, "beyond": 0.09}, "included_correction_for_periodic_images_eV": 0.08}], "higher_forms_with_the_passivant": {"charge +1": {"r²SCAN": [{"eV_higher": 1.18, "net_spin_moment_mu_B": 0, "new_bonds_angstrom": {"Si105–O222": 1.68, "Si109–Si180": 2.45, "Si109–O237": 1.64, "Si112–O237": 1.67}, "broken_bonds_angstrom": {"Si105–Si109": 2.98, "Si109–Si110": 4.31, "Si180–O222": 3.48}}]}, "charge −1": {"r²SCAN": [{"eV_higher": 0.49, "net_spin_moment_mu_B": 0, "new_bonds_angstrom": {"Si109–Si180": 2.5, "Si109–O237": 1.8, "Si110–O222": 1.62, "Si112–O237": 1.63}, "broken_bonds_angstrom": {"Si109–Si110": 3.3, "Si180–O222": 3.25}}, {"eV_higher": 0.55, "net_spin_moment_mu_B": 0, "new_bonds_angstrom": {"Si100–O237": 1.77, "Si112–O237": 1.66}, "broken_bonds_angstrom": {"Si92–Si100": 2.76}}, {"eV_higher": 1.14, "net_spin_moment_mu_B": 0, "new_bonds_angstrom": {"Si100–O222": 1.65, "Si109–Si180": 2.43, "Si109–O237": 1.65, "Si112–O237": 1.65}, "broken_bonds_angstrom": {"Si100–Si109": 3.04, "Si109–Si110": 3.54, "Si180–O222": 3.32}}]}}, "run_times": ["r²SCAN relaxation in our DFT code, 7 runs (235 to 236 atoms): 60 to 210 s each on 16 vCPUs (AMD EPYC).", "search of the defect's forms with the learned potential PET-MAD, 3 runs (235 to 236 atoms): 173 to 432 s each on 16 vCPUs (AMD EPYC, Intel Xeon).", "r²SCAN single point with a search for lower states in our DFT code, 7 runs (235 to 236 atoms): 84 to 299 s each on 16 vCPUs (AMD EPYC).", "r²SCAN rough single points on the proposed forms in our DFT code, 4 runs (235 to 236 atoms): 49 to 198 s each on 16 vCPUs (AMD EPYC, AMD EPYC 9755, Intel Xeon).", "HSE06 relaxation in our DFT code (236 atoms): 245 s on 16 vCPUs (AMD EPYC).", "HSE06 single point with a search for lower states in our DFT code, 4 runs (235 to 236 atoms): 29 to 34 s each on one H200.", "HSE06 relaxation in our DFT code, 3 runs (235 atoms): 13 to 20 s each on one H200.", "HISS single point with a search for lower states in our DFT code, 3 runs (235 to 236 atoms): 48 to 75 s each on one H200.", "HISS single point with a search for lower states in our DFT code, 4 runs (235 to 236 atoms): 47 to 59 s each on one H100.", "TASK single point with a search for lower states in our DFT code, 4 runs (235 to 236 atoms): 90 to 273 s each on 16 vCPUs (AMD EPYC).", "r²SCAN relaxation in our DFT code, 9 runs (236 atoms): 10 to 19 s each on one H100.", "relaxations with a learned potential, and not DFT, 3 runs (236 atoms): 4 to 20 s each on one shared H100.", "r²SCAN single point with a search for lower states in our DFT code, 3 runs (236 atoms): 10 to 13 s each on one H100.", "HSE06 relaxation in our DFT code, 3 runs (236 atoms): 15 to 26 s each on one H100.", "HSE06 single point with a search for lower states in our DFT code, 3 runs (236 atoms): 35 to 43 s each on one H100.", "TASK single point with a search for lower states in our DFT code, 3 runs (236 atoms): 11 to 14 s each on one H100."]}